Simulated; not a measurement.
{"formula": "C10H7N3", "space_group": "P-1", "property": "orbital make-up of the electronic states", "method": {"name": "r²SCAN+rVV10, with Löwdin's projections of the states", "program": "our DFT code", "known_error": "In our tests on 61 crystals, our DFT code and VASP agreed within 0.05 eV on a centre and 1 point on a share nine times in ten, but another choice of orbitals often changes a share by 10 to 60% of itself, and typically moves a centre by 0.1 eV, or by 0.3 for an early metal's d and 0.7 for a metal's p."}, "notes": ["Our DFT code projects the states on free atoms' orbitals, made orthogonal by Löwdin's method, and our own script averages over energy, so counts and shares are approximate.", "A shell's centre is the mean energy of the middle 80% of its filled states, over all its element's atoms, and its marks are the means around their 10% and 90% points. Its count includes its share of the bonds, so a formally empty shell has one too.", "What a shell has below the lowest energy that is counted, as in the 2s bands of N, O and F, is left out, so its count can be short.", "Energies are from the valence-band top, and states are counted down to −12 eV. A shell may have gaps between its marks, so its centre is a mean and needn't be a level. Weight in a distant band can pull a mark far out, and the centre too.", "The shares of the highest filled and the lowest empty state are means over any states that are degenerate with them. Those within 0.3 eV can differ, since a flatter band nearby can outweigh that state.", "The rest of the states lies in shells that aren't named, such as most elements' outer s, or in no orbital, as between the atoms.", "The remaining notes are on the crystal's structure and ground state.", "In a crystal of molecules, the gap in r²SCAN+rVV10 was typically 35 to 45% narrower than by G₀W₀ in our tests."], "structure": {"cell": {"a": 6.698, "b": 7.092, "c": 9.845, "alpha": 70.93, "beta": 71.3, "gamma": 64.24}, "sites": [["C", "2i", 0.0263, 0.2217, 0.3638], ["C", "2i", 0.0705, 0.2299, 0.0711], ["C", "2i", 0.1255, 0.7893, 0.8246], ["C", "2i", 0.1462, 0.7936, 0.6803], ["C", "2i", 0.2192, 0.2389, 0.2645], ["C", "2i", 0.2452, 0.2446, 0.1157], ["C", "2i", 0.2764, 0.254, 0.8375], ["C", "2i", 0.3006, 0.2563, 0.6872], ["C", "2i", 0.3466, 0.6977, 0.2329], ["C", "2i", 0.4524, 0.273, 0.8791], ["H", "2i", 0.0073, 0.2205, 0.4775], ["H", "2i", 0.2554, 0.7975, 0.8634], ["H", "2i", 0.2286, 0.6935, 0.1805], ["H", "2i", 0.2954, 0.8092, 0.5991], ["H", "2i", 0.2607, 0.8283, 0.2915], ["H", "2i", 0.3513, 0.2492, 0.2992], ["H", "2i", 0.3985, 0.5494, 0.3159], ["N", "2i", 0.0911, 0.2334, 0.9293], ["N", "2i", 0.3264, 0.258, 0.565], ["N", "2i", 0.4346, 0.2652, 0.0175]], "relaxed_in": "r²SCAN+rVV10", "starting_structure": "a measured one from the Crystallography Open Database"}, "values": {"filled_shells": {"C 2p": {"electrons_per_atom": 2.6, "centre_eV": -4.57, "lower_mark_eV": -9.0, "upper_mark_eV": -0.9}, "H 1s": {"electrons_per_atom": 0.7, "centre_eV": -4.94, "lower_mark_eV": -9.1, "upper_mark_eV": -2.8}, "N 2p": {"electrons_per_atom": 3.4, "centre_eV": -3.3, "lower_mark_eV": -7.7, "upper_mark_eV": -0.6}}, "shares_within_0.3_eV_of_the_valence_band_top_percent": {"C 2p": 51, "N 2p": 38, "H 1s": 2, "the rest": 9}, "shares_within_0.3_eV_of_the_conduction_band_bottom_percent": {"N 2p": 49, "C 2p": 48, "the rest": 3}, "shares_of_the_highest_filled_state_percent": {"N 2p": 55, "C 2p": 28, "H 1s": 2, "the rest": 15}, "shares_of_the_lowest_empty_state_percent": {"N 2p": 49, "C 2p": 48, "the rest": 3}}, "ground_state": {"method": "r²SCAN+rVV10", "program": "our DFT code", "energy_above_hull_meV_per_atom": 245, "magnetic_order": "none"}, "notes_on_the_results": {"notes": ["The remaining notes are on the crystal's structure and ground state.", "Its volume ends 8% smaller than in the measured structure from which it began. The calculation leaves out thermal and zero-point expansion."]}, "run_times": {"this_property": ["Our DFT code, r²SCAN+rVV10 single point with density of states (40 atoms, 60 k-points, 540-point k-mesh for the density of states): 78 s on 16 vCPUs (AMD EPYC)."]}}